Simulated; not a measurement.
{"series": "Selective deposition: HfCp₂Me₂ [bis(cyclopentadienyl)dimethylhafnium], after each inhibitor, on two surfaces. The first is bare Cu(111), and the second is amorphous SiO₂ with 4.1 OH per nm²", "what_changes": "the inhibitor", "about": "These values are gathered from the members' own records, and the series may have further members that aren't given here. A pair of members is compared in the methods that have both. The methods disagree on it if two put it in opposite orders, each by more than any stated margin, and it's otherwise too close to tell if one is within that margin. Signs are counted likewise. A percentage is null where the mean size is within the margin. Agreement between methods doesn't show that they're right.", "quantities": [{"quantity": "the inhibitor's binding energy on the first clean surface less that on the second, in eV, which is negative where the first binds it more strongly", "methods_and_checks": ["Plane-wave PAW DFT, on periodic slabs. Learned potentials quenched any glass and proposed the poses and paths, and r²SCAN+rVV10 refined the lowest, so it gives the structures, bond lengths and charges. The other functionals' energies are single points on those structures, with hybrids only where the slab has a gap. A lower pose or path may exist, and only a few sorts of first reaction were searched. This method's transition states missed our check against measurements: r²SCAN+rVV10 put 18 of 19, mostly of small molecules on silicon and metals, lower against the gas than experiments do, and was off by 0.38 eV on average (76% of their mean size, or 3.7 decades in a rate at 250 °C), and rev-vdW-DF2 by 0.30 eV (59%). A second check judged r²SCAN+rVV10's mean errors by pass marks that we fixed beforehand. Its measurements are mostly of small molecules, and its desorptions mostly of weakly bound ones, near 200 K. The 55 free-energy barriers to desorption from metals were 22% off, mostly too high, which passes, but is no better than guessing one value for all (rev-vdW-DF2 was 30% off, mostly too low, and misses). Without Au and Ag r²SCAN+rVV10's error is 32%, which would miss. The 31 on bare oxides and graphite were 18% off, which passes (rev-vdW-DF2 was 29% off, and misses). The 20 prefactors of desorption were 1.5 decades off, mostly too high, which only just passes, but is no better than guessing one value for all. The 16 free-energy barriers to a first reaction on metals were 26% off, mostly too low, which misses (rev-vdW-DF2 was 26% off, mostly too low, and misses). The 14 free-energy barriers to a layer's decomposition on metals were 51% off, mostly too high, which misses, and is no better than guessing one value for all (rev-vdW-DF2 was 50% off, and misses). The worst was four times too high, in a perfect layer that left its fragments no free site, and 3 more layers gave no value. The 10 chances that a precursor reacts at a collision were 4.2 decades off, too high in 8, which misses, and is no better than guessing one value for all (rev-vdW-DF2 was 4.0 decades off, too high in 8, and misses). About half of those references are our estimates from the dose that saturates a face, whereas the calculation is for its best site. The 12 chances that H₂ or CH₄ reacts at a collision with a metal were 1.6 decades off, too high in 12, which passes (rev-vdW-DF2 was 1.0 decades off, too high in 10, and passes). The 43 full layers' densities were 27% off, which misses. On metals the outcome was right for 42 of 43 molecules that react on heating, and 18 of 27 that leave whole, which misses. Another 5 of its slowest cases hadn't ended. No rate was checked for a precursor of Mo, Ru or Hf, on a native oxide, or for any precursor on a layer. These are calculated steps on ideal slabs, and no forecast of whether or where a film grows, even where the methods agree. A rule that we built on such steps called 22 of 50 published cases of selective deposition rightly (44%), where always saying “no selectivity” gets 25."], "members": [{"member": "AcOH [acetic acid]", "r²SCAN+rVV10": 0.43, "rev-vdW-DF2": 0.58, "optB88-vdW": 0.66}, {"member": "BuPO₃H₂ [butylphosphonic acid]", "r²SCAN+rVV10": 0.27, "rev-vdW-DF2": 0.49, "optB88-vdW": 0.55}, {"member": "BuSH [butanethiol]", "r²SCAN+rVV10": -0.2, "rev-vdW-DF2": -0.01, "optB88-vdW": 0.15}, {"member": "EtOH [ethanol]", "r²SCAN+rVV10": 0.35, "rev-vdW-DF2": 0.51, "optB88-vdW": 0.57}, {"member": "Hacac [acetylacetone (enol)]", "r²SCAN+rVV10": 0.34, "rev-vdW-DF2": 0.53, "optB88-vdW": 0.63}, {"member": "Si(nPr)(OMe)₃ [trimethoxy(propyl)silane]", "r²SCAN+rVV10": 0.14, "rev-vdW-DF2": 0.47, "optB88-vdW": 0.61}, {"member": "SiMe₂(NMe₂)₂ [bis(dimethylamino)dimethylsilane]", "r²SCAN+rVV10": 0.14, "rev-vdW-DF2": 0.46, "optB88-vdW": 0.51}, {"member": "SiMe₃(NMe₂) [(dimethylamino)trimethylsilane]", "r²SCAN+rVV10": 0.15, "rev-vdW-DF2": 0.4, "optB88-vdW": 0.49}, {"member": "aniline", "r²SCAN+rVV10": -0.05, "rev-vdW-DF2": 0.17, "optB88-vdW": 0.34}, {"member": "hexyne [3-hexyne]", "r²SCAN+rVV10": -1.02, "rev-vdW-DF2": -0.59, "optB88-vdW": -0.35}, {"member": "pyridine", "r²SCAN+rVV10": 0.2, "rev-vdW-DF2": 0.37, "optB88-vdW": 0.48}], "agreement": {"margin": 0.05, "all methods": {"on_each_member's_sign": {"agree": 9, "disagree": 1, "too_close_to_tell": 1}, "on_each_pair's_order": {"agree": 39, "disagree": 3, "too_close_to_tell": 13}}, "rev-vdW-DF2 against r²SCAN+rVV10": {"on_each_member's_sign": {"agree": 9, "disagree": 0, "too_close_to_tell": 2}, "on_each_pair's_order": {"agree": 41, "disagree": 2, "too_close_to_tell": 12}, "mean_difference": 0.239, "mean_absolute_difference_as_percent_of_the_mean_size": 79.9, "mean_absolute_difference_in_changes_between_members_as_percent_of_their_mean_size": 24.5}, "optB88-vdW against r²SCAN+rVV10": {"on_each_member's_sign": {"agree": 9, "disagree": 1, "too_close_to_tell": 1}, "on_each_pair's_order": {"agree": 41, "disagree": 2, "too_close_to_tell": 12}, "mean_difference": 0.354, "mean_absolute_difference_as_percent_of_the_mean_size": 118.2, "mean_absolute_difference_in_changes_between_members_as_percent_of_their_mean_size": 34.6}}}]}